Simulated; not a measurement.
{"material": "amorphous SiO₂/largely crystalline HfO₂ with an oxide layer of 50% Ca and 50% Sc", "family": "dipole layers between amorphous silica and largely crystalline hafnia", "design": {"dopant": "Sc", "codopant": "Ca", "share": 50}, "added_cations_1e14_per_cm2": {"Ca": 3.63, "Sc": 3.63}, "method": "Learned potentials made this structure. NEP89 quenched the two films, and PET-MAD relaxed them, and then, with every mass set to 25 u, melted the middle of the stack at 5000 K, held it at 3200 K for 4.5 ps, cooled it to 1400 K in 9 ps and then to 100 K, and relaxed it. r²SCAN at 500 eV (PAW, Γ point, dipole correction) then relaxed it for up to 12 steps, towards 0.12 eV/Å. Atoms tagged 0 stayed where the potentials put them, and those tagged 2 moved as one body. The undoped stacks' and crystalline oxides' values were calculated beforehand in the DFT code, with the same PAW files. A threshold shift is the vacuum step of a blank, which is the same stack with a layer of HfO₂, less this stack's.", "check_against_measurements": "This method missed its check: for six elements, differences between mean shifts were 0.32 V off, where 0.25 was allowed and predicting no change gives 0.44. That supports a large change's direction, and not its size. The other quantities are unchecked. No measured shift was compared for Ca. Measured with Sc alone, in other stacks: −0.05 V for a whole film of its oxide, with fixed charge taken out (Adachi et al., ECS Transactions 11(4), 157, 2007).", "limits": "There is no silicon channel, gate metal or fixed charge, and the layer was put at the interface by hand. The potentials have no explicit long-range electrostatics. PET-MAD's energies favour large dipoles more than r²SCAN's do, so it probably exaggerates differences between layers. The slab's free faces can set its gap. The melt's height is fixed by an assumed volume for each oxide, which the added thickness mostly repeats.", "note": "This is one small glass. Its step scatters from glass to glass by 0.6 to 1.2 V, depending on the layer, so only the mean of many is a prediction. A state's shares are as the DFT code divides it among the atoms, and another division would give other shares.", "zero_of_the_shifts": "The blank only adds HfO₂ to HfO₂, which should shift nothing, yet its vacuum step lies 0.26 ± 0.05 V from that of the stack with no layer, for an unknown cause. So the zero of these shifts is unsure by about that much, and those from the blank were mostly more negative than the measured ones.", "threshold_shift_of_all_cells_V": {"mean": -0.496, "standard_error": 0.076, "cells": 128, "mean_from_the_stack_with_no_layer": -0.231}, "r2SCAN": {"vacuum_step_hafnia_less_silica_eV": -1.289, "slab_gap_eV": 3.867, "highest_filled_state_shares": {"Si": 0.02, "O": 0.95, "Hf": 0.02, "Ca": 0.0, "Sc": 0.01}, "lowest_empty_state_shares": {"Si": 0.0, "O": 0.39, "Hf": 0.61, "Ca": 0.0, "Sc": 0.0}, "threshold_shift_V": 0.041, "largest_force_left_eV_per_angstrom": 0.287, "dopants": {"Ca": {"effective_coordination_number": 4.49, "oxygen_bond_angstrom": 2.328, "share_of_its_oxygens_on_Si": 0.5, "share_of_its_oxygens_on_Hf": 0.56}, "Sc": {"effective_coordination_number": 5.43, "oxygen_bond_angstrom": 2.112, "share_of_its_oxygens_on_Si": 0.37, "share_of_its_oxygens_on_Hf": 0.79}}, "Si_O_Si_bridges": 42, "oxygens_on_one_Si": 12, "O_O_bonds": 0}, "structure_from_the_learned_potentials": {"cell_angstrom": [10.5, 10.5, 28.0], "elements": "Si O O O O O O Si O Si O O Si O Si Si O O O O O O O Si O Si Si Si O Si O O Si O Si O O O Si Si O O O O O O Si Si O O O O O O Si Si O O O O O Si Si O O O O Si O Si O Si Hf O O Hf O O Hf Hf Hf O O Hf O O Hf O O O O O O Hf Hf O O Hf O O O O O O O O Hf O O Hf O O Hf Hf O O Hf O O O O O O Hf O Hf O O O Hf O O O Hf Hf Hf Hf O O O O O Hf Hf Ca Ca O O Sc O Ca Sc O Sc O O Ca O O O Sc O", "tags": "111010101010111010011001010101100011111010010110000111001101001101000001211112221112221121212212111211121112221221221211222121111212212121212222111111111111111111", "positions_angstrom": [[4.358, 2.546, 12.481], [4.048, 7.325, 10.025], [9.649, 3.779, 15.139], [4.388, 4.452, 5.89], [2.372, 8.206, 11.925], [7.135, 4.186, 5.823], [1.202, 0.683, 11.142], [8.097, 5.47, 6.199], [5.619, 2.505, 13.463], [2.338, 1.19, 5.635], [6.026, 1.263, 9.621], [5.652, 2.505, 7.268], [5.134, 8.349, 9.344], [7.515, 6.279, 9.952], [8.83, 3.702, 11.109], [0.326, 8.301, 8.26], [8.434, 7.989, 11.803], [5.387, 7.601, 7.868], [7.51, 8.94, 6.801], [9.169, 6.32, 13.711], [1.476, 5.195, 13.045], [2.685, 3.723, 7.602], [7.8, 0.941, 7.392], [0.716, 2.093, 10.687], [9.202, 10.196, 5.246], [4.484, 0.835, 10.086], [0.176, 9.542, 5.577], [1.075, 4.905, 11.436], [9.549, 5.746, 5.498], [6.892, 9.437, 15.308], [7.879, 3.762, 9.777], [5.148, 8.707, 5.606], [6.307, 1.23, 8.039], [0.181, 9.492, 7.191], [2.471, 7.516, 10.479], [3.021, 2.915, 13.465], [9.403, 8.219, 9.275], [6.668, 8.621, 9.909], [7.393, 5.033, 8.918], [5.132, 10.328, 5.862], [7.886, 3.758, 12.379], [1.743, 5.409, 5.662], [5.978, 4.854, 8.104], [1.559, 3.379, 11.291], [0.517, 6.892, 7.469], [3.47, 1.783, 9.26], [2.761, 4.47, 13.926], [0.481, 6.482, 5.895], [0.49, 7.967, 5.11], [2.345, 2.781, 5.177], [3.814, 0.568, 5.317], [4.359, 9.75, 9.738], [1.807, 6.009, 10.529], [9.643, 2.304, 11.099], [2.765, 4.144, 6.032], [6.256, 7.944, 6.537], [4.659, 3.858, 11.586], [4.101, 5.393, 13.897], [8.501, 5.274, 7.774], [4.222, 1.14, 11.652], [6.557, 0.323, 5.2], [7.849, 10.387, 6.13], [7.959, 7.313, 13.3], [1.54, 8.362, 9.358], [1.267, 0.123, 5.005], [0.86, 2.441, 9.1], [5.297, 0.058, 7.488], [2.272, 2.344, 8.348], [1.971, 1.234, 7.218], [5.749, 4.013, 6.714], [7.004, 6.656, 5.919], [8.065, 7.8, 10.183], [9.958, 2.195, 22.56], [4.205, 9.5, 17.912], [9.908, 3.987, 18.675], [0.569, 5.707, 18.834], [10.469, 10.419, 14.071], [3.56, 3.944, 22.986], [2.118, 7.443, 21.465], [4.709, 5.692, 22.553], [0.541, 9.32, 15.542], [7.195, 7.452, 19.284], [1.84, 7.481, 19.389], [9.956, 5.694, 22.568], [5.958, 5.693, 20.968], [6.0, 0.442, 22.934], [0.329, 9.163, 18.924], [1.839, 3.904, 19.366], [8.809, 7.446, 22.995], [9.969, 4.913, 11.155], [8.812, 0.451, 22.994], [1.827, 0.442, 19.234], [8.81, 3.943, 22.99], [4.707, 9.19, 22.558], [0.372, 2.163, 18.813], [0.708, 9.188, 20.983], [2.095, 0.211, 15.644], [5.961, 2.387, 18.799], [4.154, 7.261, 15.928], [0.751, 3.946, 22.933], [2.176, 5.715, 17.571], [9.775, 1.927, 17.033], [4.597, 4.459, 16.552], [3.236, 9.191, 21.171], [6.955, 5.944, 17.119], [1.69, 9.024, 17.398], [0.08, 5.626, 14.914], [8.488, 2.196, 21.171], [0.752, 0.444, 22.933], [7.374, 7.445, 21.461], [7.178, 4.012, 19.363], [3.56, 7.442, 22.985], [9.959, 9.194, 22.57], [5.962, 5.607, 18.891], [8.487, 9.197, 21.184], [3.232, 5.693, 21.169], [5.903, 9.017, 18.805], [0.715, 2.193, 20.977], [9.817, 5.893, 16.827], [6.79, 0.407, 19.118], [0.706, 5.697, 20.981], [3.239, 2.192, 21.176], [6.001, 3.949, 22.933], [3.117, 3.825, 17.686], [3.561, 0.441, 22.989], [3.144, 7.55, 17.591], [9.825, 7.38, 18.977], [7.247, 2.424, 17.285], [4.63, 4.073, 19.068], [7.374, 0.446, 21.466], [9.737, 0.409, 19.095], [8.486, 5.696, 21.18], [6.0, 7.439, 22.929], [5.571, 5.721, 15.523], [7.371, 3.946, 21.461], [2.868, 0.446, 17.454], [4.707, 2.193, 22.565], [5.5, 9.372, 14.592], [5.961, 2.199, 20.983], [4.278, 1.866, 17.811], [0.75, 7.445, 22.943], [5.961, 9.189, 20.976], [2.122, 3.942, 21.46], [2.124, 0.442, 21.462], [0.868, 2.093, 15.051], [4.018, 8.01, 13.67], [7.646, 0.356, 15.491], [6.798, 4.458, 14.748], [8.351, 0.587, 17.414], [7.967, 8.38, 14.574], [0.406, 9.464, 12.062], [8.778, 3.827, 16.958], [6.921, 8.917, 16.988], [8.466, 7.401, 17.474], [1.793, 2.301, 17.306], [1.896, 4.356, 15.302], [7.602, 2.377, 14.311], [9.616, 9.208, 17.056], [6.455, 6.681, 13.232], [4.683, 7.203, 18.835], [6.101, 4.56, 12.786], [0.986, 7.506, 14.967]]}, "structure_after_r2SCAN": {"cell_angstrom": [10.5, 10.5, 28.0], "elements": "Si O O O O O O Si O Si O O Si O Si Si O O O O O O O Si O Si Si Si O Si O O Si O Si O O O Si Si O O O O O O Si Si O O O O O O Si Si O O O O O Si Si O O O O Si O Si O Si Hf O O Hf O O Hf Hf Hf O O Hf O O Hf O O O O O O Hf Hf O O Hf O O O O O O O O Hf O O Hf O O Hf Hf O O Hf O O O O O O Hf O Hf O O O Hf O O O Hf Hf Hf Hf O O O O O Hf Hf Ca Ca O O Sc O Ca Sc O Sc O O Ca O O O Sc O", "tags": "111010101010111010011001010101100011111010010110000111001101001101000001211112221112221121212212111211121112221221221211222121111212212121212222111111111111111111", "positions_angstrom": [[4.402, 2.489, 12.395], [4.053, 7.334, 10.02], [9.839, 3.981, 14.954], [4.388, 4.452, 5.89], [2.338, 8.322, 11.861], [7.135, 4.186, 5.823], [1.218, 0.708, 11.041], [8.097, 5.47, 6.199], [5.674, 2.459, 13.35], [2.338, 1.19, 5.635], [6.017, 1.257, 9.622], [5.652, 2.505, 7.268], [5.132, 8.351, 9.329], [7.514, 6.305, 9.927], [8.858, 3.749, 11.114], [0.326, 8.301, 8.26], [8.51, 8.051, 11.703], [5.387, 7.601, 7.868], [7.51, 8.94, 6.801], [9.433, 6.449, 13.566], [1.604, 5.215, 12.953], [2.685, 3.723, 7.602], [7.8, 0.941, 7.392], [0.713, 2.125, 10.637], [9.202, 10.196, 5.246], [4.473, 0.816, 10.059], [0.176, 9.542, 5.577], [1.116, 4.931, 11.367], [9.549, 5.746, 5.498], [7.089, 9.586, 15.077], [7.874, 3.788, 9.803], [5.148, 8.707, 5.606], [6.307, 1.23, 8.039], [0.181, 9.492, 7.191], [2.484, 7.566, 10.46], [3.081, 2.916, 13.369], [9.4, 8.238, 9.224], [6.668, 8.648, 9.88], [7.391, 5.04, 8.916], [5.132, 10.328, 5.862], [7.949, 3.846, 12.406], [1.743, 5.409, 5.662], [5.978, 4.854, 8.104], [1.579, 3.398, 11.234], [0.517, 6.892, 7.469], [3.46, 1.789, 9.27], [2.921, 4.504, 13.781], [0.481, 6.482, 5.895], [0.49, 7.967, 5.11], [2.345, 2.781, 5.177], [3.814, 0.568, 5.317], [4.341, 9.744, 9.692], [1.823, 6.06, 10.484], [9.656, 2.34, 11.096], [2.765, 4.144, 6.032], [6.256, 7.944, 6.537], [4.699, 3.761, 11.452], [4.278, 5.354, 13.748], [8.501, 5.274, 7.774], [4.208, 1.048, 11.643], [6.557, 0.323, 5.2], [7.849, 10.387, 6.13], [8.158, 7.349, 13.192], [1.545, 8.394, 9.334], [1.267, 0.123, 5.005], [0.836, 2.483, 9.054], [5.297, 0.058, 7.488], [2.272, 2.344, 8.348], [1.971, 1.234, 7.218], [5.749, 4.013, 6.714], [7.004, 6.656, 5.919], [8.065, 7.826, 10.117], [10.129, 2.352, 22.216], [4.396, 9.708, 17.605], [10.101, 4.125, 18.411], [0.689, 5.899, 18.525], [10.599, 10.563, 13.845], [3.731, 4.101, 22.643], [2.289, 7.6, 21.121], [4.88, 5.849, 22.209], [0.682, 9.464, 15.296], [7.346, 7.589, 18.953], [2.009, 7.663, 19.056], [10.127, 5.851, 22.224], [6.129, 5.85, 20.624], [6.171, 0.599, 22.59], [0.532, 9.33, 18.615], [2.044, 4.042, 19.003], [8.979, 7.602, 22.651], [10.007, 4.945, 11.11], [8.983, 0.608, 22.651], [2.055, 0.616, 18.886], [8.98, 4.1, 22.646], [4.878, 9.347, 22.214], [0.596, 2.304, 18.48], [0.879, 9.345, 20.639], [2.408, 0.227, 15.213], [6.127, 2.534, 18.462], [4.195, 7.58, 15.522], [0.922, 4.103, 22.589], [2.255, 5.912, 17.264], [9.964, 2.076, 16.746], [4.783, 5.306, 16.778], [3.407, 9.348, 20.827], [7.196, 6.168, 16.753], [1.884, 9.207, 17.081], [0.33, 5.751, 14.773], [8.658, 2.353, 20.827], [0.923, 0.601, 22.589], [7.544, 7.602, 21.117], [7.334, 4.188, 18.953], [3.731, 7.599, 22.642], [10.13, 9.351, 22.226], [6.032, 5.745, 18.468], [8.657, 9.354, 20.84], [3.403, 5.85, 20.826], [6.052, 9.169, 18.518], [0.886, 2.35, 20.634], [10.003, 6.083, 16.628], [6.976, 0.574, 18.809], [0.877, 5.854, 20.637], [3.41, 2.348, 20.832], [6.172, 4.106, 22.589], [3.304, 4.028, 17.401], [3.732, 0.598, 22.645], [3.321, 7.683, 17.289], [9.988, 7.576, 18.734], [7.433, 2.556, 16.941], [4.771, 4.096, 18.864], [7.545, 0.603, 21.123], [9.942, 0.578, 18.814], [8.656, 5.853, 20.836], [6.171, 7.596, 22.585], [5.75, 6.104, 15.197], [7.542, 4.103, 21.117], [3.1, 0.63, 17.068], [4.878, 2.35, 22.222], [5.706, 9.632, 14.34], [6.132, 2.356, 20.639], [4.509, 2.109, 17.295], [0.921, 7.602, 22.599], [6.132, 9.346, 20.632], [2.293, 4.099, 21.116], [2.294, 0.599, 21.118], [1.0, 2.198, 14.771], [3.714, 8.938, 13.726], [7.917, 0.456, 15.244], [6.598, 4.456, 14.732], [8.55, 0.736, 17.18], [8.132, 8.456, 14.417], [0.332, 9.489, 11.866], [8.92, 4.008, 16.774], [7.07, 9.07, 16.719], [8.617, 7.586, 17.23], [1.995, 2.42, 16.948], [2.156, 4.458, 15.208], [7.613, 2.489, 14.316], [9.781, 9.373, 16.811], [6.71, 6.632, 13.204], [4.839, 7.428, 18.579], [6.082, 4.525, 12.701], [1.18, 7.7, 14.688]]}, "run_times": ["melt and quench of 2 cells with the learned potential PET-MAD, 64 runs (162 atoms): 2,606 to 8,072 s each on 4 vCPUs (AMD EPYC, Intel Xeon).", "r²SCAN relaxation, 128 runs (162 atoms): 84 to 991 s each on 16 vCPUs (AMD EPYC, Intel Xeon).", "HSE06 single point, 4 runs (162 atoms): 425 to 813 s each on 16 vCPUs (AMD EPYC, Intel Xeon)."]}